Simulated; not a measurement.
{"formula": "LaMn2C2", "space_group": "I4/mmm", "property": "magnetic ground state among collinear orders", "method": {"name": "r²SCAN", "program": "dft", "known_error": "On metals of V to Ni other than oxides and halides in our tests, it told rightly whether a magnet has a net moment or is an antiferromagnet in 82 of 96, made strong magnets' net moments 14% too large on average, and gave moments to 13 of 22 that have no magnetic order. Its competing phases and elements may have used any of our builds. Put on one zero, their energies agreed within 0.13 meV per atom in nine of ten, but about one magnetic run in fifty ended in another state."}, "notes": ["The moments are spins alone, and a site's is that within a sphere whose radius is about 0.4 of its atom's shortest bond.", "Moments that are too large can reverse the polarisation's sign, as they do in iron.", "In our tests r²SCAN made most magnetic metals' net moments too large, a few by over half. A weak moment can be several times too large, and even a large one may not be real."], "caution": "Some of these results are doubtful; see the notes after them.", "structure": {"cell": {"a": 3.431, "c": 11.019}, "sites": [["La", "2a", 0, 0, 0], ["Mn", "4d", 0, 0.5, 0.25], ["C", "4e", 0, 0, 0.3422]], "relaxed_in": "r²SCAN", "starting_structure": "a calculated one, made by putting other elements into a structure from the Materials Project or the Crystallography Open Database and relaxing it with the learned potential PET-OMat"}, "values": {"magnetic_order": "ferromagnetic", "kind_of_order_is_decided_in_this_method": true, "net_moment_μB_per_formula_unit": 3.18, "magnetisation_T": 0.57, "site_moments_μB": {"La": -0.16, "Mn": 1.71, "C": -0.14}, "spin_polarisation_at_fermi_level_percent": -39, "list_of_orders": [{"order": "parallel spins", "energy_meV_per_magnetic_atom": 0}, {"order": "spins opposed in none of the Mn–Mn pairs at 2.43 Å and half at 5.51 Å", "energy_meV_per_magnetic_atom": 9.6}, {"order": "spins opposed in none of the Mn–Mn pairs at 2.43 Å and all at 5.51 Å", "energy_meV_per_magnetic_atom": 25}, {"order": "spins opposed in all of the Mn–Mn pairs at 2.43 Å and none at 5.51 Å (2.1 μB on Mn)", "energy_meV_per_magnetic_atom": 91}]}, "ground_state": {"method": "r²SCAN", "program": "dft", "energy_above_hull_meV_per_atom": 62}, "notes_on_the_results": {"notes": ["By their coarse meshes of k-points, the list's energies can be several meV off.", "The polarisation is averaged over about 0.1 eV, and is negative since it favours the minority spin.", "This is the lowest state found from 16 collinear starts. The list's distances and energies, per Mn, are from rougher runs with fewer k-points, on the structure relaxed from parallel spins. With the two compared states relaxed and with the full k-points, the best other state of short period (spins opposed in none of the pairs at 2.43 Å and all at 5.51 Å) lies 26 meV per Mn higher. An order that turns over less often, as with two layers up and two down, or unevenly, as with one spin in four, lies closer to parallel spins, at +10.0 meV per Mn with the full k-points, but isn't counted as the best other state. The list leaves out further states, from +118 up."]}}